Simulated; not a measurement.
{"formula": "Ba3Sr2Al5Sn", "space_group": "P-6m2", "property": "plasma frequency and Fermi velocity", "method": {"name": "r²SCAN", "program": "The DFT code and BoltzTraP2 26.3.1", "known_error": "In our tests on 28 metals, its plasma frequencies missed the measured ones by 13% in the median and were mostly too high, most of all in the magnets Fe and FeSn, at 1.7 and 2.6 times the measured."}, "notes": ["BoltzTraP2 interpolated the bands from 364 irreducible k-points. The sums over the Fermi surface are at 300 K, without spin–orbit coupling. The plasma frequency is Drude's, unscreened. All electrons are taken to have one mean free path λ, which isn't calculated. Correlations that make electrons heavier are left out."], "structure": {"cell": {"a": 6.005, "c": 11.06}, "sites": [["Ba", "1a", 0, 0, 0], ["Ba", "2h", "1/3", "2/3", 0.3274], ["Sr", "2i", "2/3", "1/3", 0.1986], ["Al", "2g", 0, 0, 0.3194], ["Al", "3k", 0.8231, 0.1769, 0.5], ["Sn", "1c", "1/3", "2/3", 0]], "relaxed_in": "r²SCAN", "starting_structure": "a calculated one from the Open Quantum Materials Database"}, "values": {"plasma_frequency_eV": 2.37, "rms_fermi_velocity_1e5_m_per_s": 4.02, "resistivity_times_mean_free_path_1e-16_ohm_m2": 38.3, "lowest_plasma_frequency_eV": 2.09, "highest_plasma_frequency_eV": 2.85, "resistivity_times_mean_free_path_along_best_axis_1e-16_ohm_m2": 26.9, "resistivity_times_mean_free_path_along_worst_axis_1e-16_ohm_m2": 48.5}, "ground_state": {"method": "r²SCAN", "program": "dft", "energy_above_hull_meV_per_atom": 45, "magnetic_order": "none"}, "notes_on_the_results": {"notes": ["The plasma frequency is 2.09 eV in the ab plane and 2.85 along c, with a root mean square of 2.37. On their own k-mesh, these sums have 0.42 states per eV and atom at the Fermi level.", "The resistivity times λ is 48.5 × 10⁻¹⁶ Ω m² in the ab plane and 26.9 along c, with a harmonic mean of 38.3."]}, "run_times": {"this_property": ["r²SCAN single point with band energies (11 atoms, 196 k-points, bands at 30 k-points): 22 s on 4 vCPUs (AMD EPYC).", "r²SCAN single point with band energies, 6 runs (11 atoms, 196 k-points): from 6 s (bands at 64 k-points) to 27 s (bands at 364 k-points) on 16 vCPUs, summing to 83 s.", "BoltzTraP2, band interpolation and Boltzmann transport, 4 runs (11 atoms, 5 bands): from 2 s (30 irreducible k-points) to 4 s (364 irreducible k-points) on 4 vCPUs (Intel Xeon), summing to 11 s.", "Together these used 24 vCPU-minutes."]}}